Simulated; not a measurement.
{"formula": "RuMo2Se4", "space_group": "P1", "property": "Mössbauer parameters", "of": {"nucleus": "99Ru"}, "method": {"name": "r²SCAN", "program": "dft", "known_error": "In our tests its isomer shifts missed 11 measured ones by 0.06 mm/s on average, of a range of 1.9."}, "notes": ["The parameters are for atoms at rest. Velocities are for the γ ray of 89.4 keV. The coupling is eQVzz, for the excited level's tabulated quadrupole moment Q of +231 mb (Stone, IAEA, INDC(NDS)-0833, 2021). A site's number counts its element's sites in the structure's order.", "The isomer shift is against Ru metal, from the density at the nucleus by a straight line that is fitted to the measured shifts of 11 sites. Four of those are complex ions, which we calculated in salts of our own choice. We haven't compared this nucleus's calculated couplings with measured ones."], "caution": "The crystal's structure or ground state is in some doubt; see the notes after the results.", "values": {"sites": {"Ru1": {"isomer_shift_mm_per_s": -0.39, "quadrupole_coupling_mm_per_s": 0.54, "Vzz_1e21_V_per_m2": 6.93, "asymmetry": 0.76, "Vzz_axis": "at 67° to its shortest bond (to Se)"}, "Ru2": {"isomer_shift_mm_per_s": -0.38, "quadrupole_coupling_mm_per_s": -0.51, "Vzz_1e21_V_per_m2": -6.55, "asymmetry": 0.67, "Vzz_axis": "at 39° to its shortest bond (to Se)"}}, "mean_isomer_shift_mm_per_s": -0.39}, "structure": {"cell": {"a": 6.715, "b": 6.74, "c": 6.759, "alpha": 92.69, "beta": 92.99, "gamma": 94.24}, "sites": [["Ru", "1a", 0, 0, 0], ["Ru", "1a", 0.1327, 0.6846, 0.1714], ["Mo", "1a", 0.0915, 0.4758, 0.8183], ["Mo", "1a", 0.311, 0.8234, 0.86], ["Mo", "1a", 0.7847, 0.6461, 0.9538], ["Mo", "1a", 0.9621, 0.7852, 0.6476], ["Se", "1a", 0.1689, 0.1145, 0.6914], ["Se", "1a", 0.2805, 0.614, 0.5294], ["Se", "1a", 0.3225, 0.0128, 0.192], ["Se", "1a", 0.416, 0.505, 0.0337], ["Se", "1a", 0.6778, 0.9673, 0.7846], ["Se", "1a", 0.7574, 0.4507, 0.624], ["Se", "1a", 0.8283, 0.8508, 0.2804], ["Se", "1a", 0.9194, 0.3575, 0.1418]], "relaxed_in": "r²SCAN", "starting_structure": "a calculated one from the Alexandria database"}, "ground_state": {"method": "r²SCAN", "program": "dft", "energy_above_hull_meV_per_atom": 48, "magnetic_order": "none"}, "notes_on_the_results": {"notes": ["By Löwdin's projections, Ru1's d orbitals hold 7.17 electrons, and dxy + dx²−y² − (dxz + dyz)/2 − dz² is +0.13, with z along the axis of Vzz; Ru2's d orbitals hold 7.16 electrons, and dxy + dx²−y² − (dxz + dyz)/2 − dz² is −0.15, with z along the axis of Vzz. These counts move charge from anions to cations, so they compare only between sites with like neighbours, and to about 0.03 electron. A positive imbalance makes Vzz more positive, but uneven p orbitals, which aren't counted, often outweigh it.", "The remaining notes are on the crystal's structure and ground state.", "The crystal lies 48 meV per atom above another structure of this formula, one from the Materials Project in space group P-1.", "At its size, the gap in r²SCAN is typically 20 to 40% too narrow, by our tests, and can be under half the real one."]}, "run_times": {"this_property": ["r²SCAN single point with electric field gradients (14 atoms, 128 k-points): 28 s on 16 vCPUs (Intel Xeon).", "r²SCAN single point (14 atoms, 128 k-points): 26 s on 16 vCPUs (AMD EPYC).", "Together these used 14 vCPU-minutes."]}}